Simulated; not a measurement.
{"formula": "PbGdAgSe3", "space_group": "P2_1/m", "property": "orbital make-up of the electronic states", "method": {"name": "r²SCAN+rVV10, with Löwdin's projections of the states", "program": "our DFT code", "known_error": "In our tests on 61 crystals, our DFT code and VASP agreed within 0.05 eV on a centre and 1 point on a share nine times in ten, but another choice of orbitals often changes a share by 10 to 60% of itself, and typically moves a centre by 0.1 eV, or by 0.3 for an early metal's d and 0.7 for a metal's p."}, "notes": ["Our DFT code projects the states on free atoms' orbitals, made orthogonal by Löwdin's method, and our own script averages over energy, so counts and shares are approximate.", "A shell's centre is the mean energy of the middle 80% of its filled states, over all its element's atoms, and its marks are the means around their 10% and 90% points. Its count includes its share of the bonds, so a formally empty shell has one too.", "r²SCAN puts Gd's filled 4f states about 3 eV too high, and its empty ones too low.", "Energies are from the valence-band top, and states are counted down to −12 eV, or −17 for Pb 6s, Pb 6p, Gd 5d and Se 4p. A shell may have gaps between its marks, so its centre is a mean and needn't be a level. Weight in a distant band can pull a mark far out, and the centre too.", "The shares of the highest filled and the lowest empty state are means over any states that are degenerate with them. Those within 0.3 eV can differ, since a flatter band nearby can outweigh that state.", "The rest of the states lies in shells that aren't named, such as most elements' outer s, or in no orbital, as between the atoms. Most metals' empty p shells aren't projected on, so their neighbours' counts and shares take in part of that weight.", "The d shell of Gd is wide enough to take in part of the neighbours' states, so its weight in the filled states can be too high.", "These states are calculated without spin–orbit coupling, which would split Gd 4f, Pb 6p and Se 4p.", "The remaining notes are on the crystal's structure and ground state.", "The gap in r²SCAN+rVV10 is typically 20 to 30% too narrow, by our tests.", "With spin–orbit coupling a gap in r²SCAN+rVV10 is usually too narrow, so it needn't be nearer the real one than the gap without.", "r²SCAN+rVV10 can choose the wrong magnetic order, or give one to a crystal that really has none."], "values": {"filled_shells": {"Ag 4d": {"electrons_per_atom": 9.8, "centre_eV": -3.87, "lower_mark_eV": -4.7, "upper_mark_eV": -2.0}, "Pb 6s": {"electrons_per_atom": 2.0, "centre_eV": -7.35, "lower_mark_eV": -8.7, "upper_mark_eV": -1.9}, "Pb 6p": {"electrons_per_atom": 1.5, "centre_eV": null, "lower_mark_eV": null, "upper_mark_eV": -1.4}, "Gd 5d": {"electrons_per_atom": 1.9, "centre_eV": null, "lower_mark_eV": null, "upper_mark_eV": -1.0}, "Gd 4f": {"electrons_per_atom": 7.1, "centre_eV": -4.68, "lower_mark_eV": -4.7, "upper_mark_eV": -4.6}, "Se 4p": {"electrons_per_atom": 4.7, "centre_eV": -2.07, "lower_mark_eV": -4.3, "upper_mark_eV": -0.6}}, "shares_within_0.3_eV_of_the_valence_band_top_percent": {"Se 4p": 73, "Ag 4d": 15, "Gd 5d": 4, "Pb 6s": 3, "Pb 6p": 2, "Gd 4f": 1, "the rest": 2}, "shares_within_0.3_eV_of_the_conduction_band_bottom_percent": {"Pb 6p": 32, "Gd 5d": 23, "Se 4p": 15, "Gd 4f": 7, "Ag 4d": 1, "the rest": 21}, "shares_of_the_highest_filled_state_percent": {"Se 4p": 74, "Ag 4d": 20, "Pb 6p": 4, "Gd 5d": 2, "the rest": 1}, "shares_of_the_lowest_empty_state_percent": {"Pb 6p": 37, "Se 4p": 18, "Gd 5d": 17, "Gd 4f": 3, "the rest": 25}}, "structure": {"cell": {"a": 7.782, "b": 4.147, "c": 9.956, "beta": 105.32}, "sites": [["Ag", "2e", 0.0899, 0.25, 0.0876], ["Pb", "2e", 0.2624, 0.25, 0.7987], ["Gd", "2e", 0.6987, 0.25, 0.6588], ["Se", "2e", 0.0466, 0.25, 0.3403], ["Se", "2e", 0.5684, 0.25, 0.36], ["Se", "2e", 0.7087, 0.25, 0.9569]], "relaxed_in": "r²SCAN+rVV10", "starting_structure": "a calculated one from the Open Quantum Materials Database"}, "ground_state": {"method": "r²SCAN+rVV10", "program": "our DFT code", "energy_above_hull_meV_per_atom": 34, "magnetic_order": "antiferromagnetic"}, "notes_on_the_results": {"notes": ["Part of Pb 6p lies far down, among the s bands, which pull its lower mark down to −11.4 eV, and can pull its centre too, which comes out at −3.75 eV, so neither is given as a value.", "Part of Gd 5d lies far down, among the s bands, which pull its lower mark down to −11.4 eV, and can pull its centre too, which comes out at −3.17 eV, so neither is given as a value."]}, "run_times": {"this_property": ["Our DFT code, r²SCAN+rVV10 single point with density of states (12 atoms, 72 k-points, 672-point k-mesh for the density of states, spin-polarised): 5.6 min on 16 vCPUs (Intel Xeon)."]}}